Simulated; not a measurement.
{"formula": "Cu3NbS4", "space_group": "P-43m", "property": "the paramagnet's gap, local moments and mass enhancement, from its d electrons' repulsion", "method": {"name": "DFT+DMFT, starting from the crystal as relaxed in r²SCAN", "program": "w2dynamics 1.1.5; Quantum ESPRESSO 7.5; TRIQS 4.0.2", "settings": {"double_counting": "fixed", "kelvin": 600, "anion_u": true}, "run_in": "r²SCAN+DMFT at 600 K with a fixed double counting", "by_quantity": ["band gap: r²SCAN+DMFT at 600 K with a fixed double counting, paramagnetic"], "in_general": "Dynamical mean-field theory solves open d shells' density–density repulsion by quantum Monte Carlo, without magnetic order, spin–orbit coupling or correlations between atoms. It starts from DFT, with a fixed U lowering anions' p levels. U is from linear response (±0.5 eV), and J 70% of the atom's. Gaps are mostly within 1 eV of measurement (Fe₂O₃'s is nearly doubled), γ within about threefold. Some Mott insulators stay metallic. Its bands are r²SCAN's, or PBEsol's if that loop fails, lets a d count run away or loses a high spin. In our tests its gaps on r²SCAN's and PBEsol's bands differed by up to about 0.8 eV, either way. On r²SCAN's its γ was lower in 9 of 10 metals, typically by 15%, and so further below measurement in 8. On r²SCAN's bands over a third of the high-spin oxides of Mn, Fe and Co didn't settle, and so got no values. On PBEsol's, the fluoride MnF₂'s gap is 2 to 4 eV too narrow. Quantum ESPRESSO gives the bands and U. TRIQS gives the orbitals and lattice sums, and w2dynamics the Monte Carlo, which TRIQS repeats. Our own scripts run the loop, fit the self-energy, and derive gaps, masses and γ.", "caveats": ["A broad band may give none, though it holds many states. The gap is found from a self-energy that is continued from imaginary frequencies, so gaps that differ by under about 0.4 eV may differ only by noise.", "Hund's coupling, the double counting and the use of a U on anions were chosen here to suit measured gaps, masses and heat capacities, perhaps including this crystal's."]}, "structure": {"cell": {"a": 5.485}, "sites": [["Cu", "3c", 0, 0.5, 0.5], ["Nb", "1b", 0.5, 0.5, 0.5], ["S", "4e", 0.2568, 0.2568, 0.2568]], "relaxed_in": "r²SCAN", "starting_structure": "a measured one from the Crystallography Open Database"}, "values": {"paramagnet's_state_by_DMFT_(insulator_semimetal_bad_metal_damped_metal_or_Fermi_liquid)": "insulator", "paramagnet's_gap_by_DMFT_in_eV": 1.9, "magnetic_ions'_share_of_the_states_at_the_poorer_edge_of_the_gap_by_DMFT_taken_as_0_if_there_is_no_gap_or_a_wide_band_sets_it_in_%": 0, "mass_enhancement_by_DMFT": null, "electronic_heat_capacity_coefficient_γ_by_DMFT_per_formula_unit_in_mJ/(mol_K²)": null, "paramagnet's_largest_lasting_local_moment_along_one_axis_by_DMFT_in_μB": 0, "largest_instantaneous_local_moment_along_one_axis_by_DMFT_in_μB": 1.66}, "notes_on_the_results": {"notes": ["DFT+DMFT of the paramagnet at 600 K, by w2dynamics and TRIQS on Quantum ESPRESSO's r²SCAN bands without spin (with a GGA's pseudopotentials). The p levels are lowered by a fixed U, from linear response in other compounds: 3 eV on S. The d shells have U from linear response in PBEsol and J at 70% of the free atom's: 2.6 and 0.48 eV for Nb. Those of Cu have too few states just above or just below the Fermi level to count as open, and were left as bands. The double counting is fixed at the bands' own d counts, which holds the shells near those, in place of the density's feedback.", "The paramagnet is an insulator, with a gap of 1.9 eV, where the bands have a gap of 1.9 eV. In their nearest 0.5 eV, the main bodies of states are 5% Nb d on the filled side and 52% Nb d on the empty one.", "Nb's d shell holds 4.00 electrons with its share of the bonds (4.02 in the bands), and that number fluctuates by ±1.20. Electrons in each orbital, lowest level first: e 0.83 × 2; t₂ 0.78 × 3.", "Nb's moment is 1.66 μB at any instant, as a root mean square along one axis, and 0.00 μB of that lasts rather than being screened. Its d states peak at about −6.4, −5.2, −2.5 and +1.5 eV from the middle of the gap. Peaks that lie over 1 eV away are rough, and may merge. A broad band may give none, though it holds many states. The gap is found from a self-energy that is continued from imaginary frequencies, so gaps that differ by under about 0.4 eV may differ only by noise."]}, "run_times": {"this_calculation": ["Quantum ESPRESSO, DFPT@PBEsol linear-response Hubbard U with its ground state (8 atoms, 1 perturbed atom, coarse k- and q-meshes): 3.1 min on 16 vCPUs (AMD EPYC)."]}}